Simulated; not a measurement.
{"formula": "ZnNiF4", "space_group": "P-1", "property": "lattice thermal conductivity", "of": {"temperature_K": 300}, "method": {"name": "the phonons' Boltzmann equation with three-phonon, four-phonon and isotope scattering but none by spins, and wave-like tunnelling between branches, on forces from r²SCAN+U", "program": "The DFT code, phono3py 4.13 and FourPhonon 1.3, with our own scripts for the force constants", "known_error": "In our test of r²SCAN near 300 K on 7 crystals with such strongly damped phonons, it was typically a factor of 1.4 from the measured value, and mostly too low. None of those was a metal or a magnet, or held hydrogen."}, "notes": ["The crystal is taken as perfectly ordered, and any mixing of its elements on one kind of site, as in a solid solution, would usually lower the conductivity, and greatly if their masses differ widely.", "The conductivity is a mean over directions, for the perfect lattice as it is at 0 K, whether or not that survives to this temperature.", "The force constants were fitted to the forces in 70 randomly displaced supercells, with Born charges found by perturbation theory with PBEsol+U, on the crystal as relaxed in that, with a U of 6.2 eV on Ni.", "The forces are those of the antiferromagnetic state that was calculated, at 0 K. Heat that the spins carry is left out, and so is their scattering of phonons. That scattering would lower the lattice's part, above all where the spins are disordered. In our test at 300 K, MnF₂, MnO and MnTe, and NiO and Fe₂O₃ with a U, came out at 0.7 to 1.4 times their measured conductivities, but Cr₂O₃ at 3.4 times.", "The strongest bonds set the cubic forces' share, which says little of a loosely held atom.", "The carriers' medians are weighted by the heat that each mode carries, and that of the free path needn't be the product of the other two. These medians follow whichever modes still carry the heat, so more scattering can raise them.", "Branches are counted from the lowest at each wavevector.", "The phonons' mesh has 729 wavevectors, and a listed mode's share of the heat is that of all its equivalent wavevectors together. The modes nearest Γ also stand for the longer waves that the mesh misses, so their shares, and those of the lowest frequencies, depend on the mesh.", "Tunnelling between branches is in the conductivity, and is left out of the shares of the heat and of the medians.", "An element's sites are numbered in the order in which the structure lists them.", "The heat capacity and the diffusivity too are the vibrations' alone.", "Wavevectors q are in the reciprocal axes of the conventional cell.", "The remaining notes are on the crystal's structure and ground state.", "In our tests on five chlorides and bromides, the gap in r²SCAN with a U was up to 1.5 eV too narrow. We have tested no fluoride, whose gap may be several eV too narrow.", "r²SCAN+U can choose the wrong magnetic order, or give one to a crystal that really has none."], "caution": "Some of these results are doubtful; see the notes after them.", "values": {"conductivity_W_per_m_K": 2.1, "conductivity_by_axis_W_per_m_K": {"a": 2.0, "b": 1.9, "c": 2.6}, "principal_conductivities_W_per_m_K": [1.4, 2.2, 2.6], "isotopically_pure_conductivity_W_per_m_K": 2.1, "conductivity_in_100_nm_grains_W_per_m_K": 1.8, "conductivity_by_axis_within_one_100_nm_grain_W_per_m_K": {"a": 1.8, "b": 1.6, "c": 2.3}, "frequency_below_which_heat_is_carried_in_100_nm_grains_cm-1": {"50%": 67, "90%": 237}, "percent_of_heat_by_the_lowest_three_branches_in_100_nm_grains": 69, "lattice_thermal_diffusivity_mm2_per_s": 0.66, "isochoric_heat_capacity_MJ_per_m3_K": 3.15, "heat_carriers": {"median_free_path_nm": 8.1, "median_speed_km_per_s": 2.5, "median_lifetime_ps": 3.0, "percent_of_heat_capacity_that_carries_half_the_heat": 0.87}, "frequency_below_which_heat_is_carried_cm-1": {"50%": 60, "90%": 211}, "percent_of_heat_by_frequency_cm-1": {"0 to 50": 39, "50 to 100": 36, "100 to 150": 9, "150 to 200": 6, "200 to 250": 3, "250 to 300": 2, "300 to 350": 2, "over 350": 4}, "percent_of_heat_by_branch": {"1": 20, "2": 28, "3": 25, "4": 2, "5": 2, "6": 1, "7 to 36": 21}, "modes_that_carry_the_most_heat": [{"branch": 3, "at": "q = (0, 0, 1/9)", "equivalent_wavevectors": 2, "frequency_cm-1": 44, "speed_km_per_s": 5.9, "lifetime_ps": 9.7, "percent_of_heat": 3.2}, {"branch": 3, "at": "q = (0, 1/9, 0)", "equivalent_wavevectors": 2, "frequency_cm-1": 33, "speed_km_per_s": 4.8, "lifetime_ps": 14, "percent_of_heat": 3.0}, {"branch": 3, "at": "q = (1/9, 0, 1/9)", "equivalent_wavevectors": 2, "frequency_cm-1": 51, "speed_km_per_s": 5.7, "lifetime_ps": 7.5, "percent_of_heat": 2.6}, {"branch": 2, "at": "q = (0, 1/9, 0)", "equivalent_wavevectors": 2, "frequency_cm-1": 20, "speed_km_per_s": 3.1, "lifetime_ps": 20, "percent_of_heat": 1.9}, {"branch": 3, "at": "q = (1/9, −1/9, 0)", "equivalent_wavevectors": 2, "frequency_cm-1": 55, "speed_km_per_s": 5.0, "lifetime_ps": 6.9, "percent_of_heat": 1.6}, {"branch": 3, "at": "q = (0, 1/9, 1/9)", "equivalent_wavevectors": 2, "frequency_cm-1": 47, "speed_km_per_s": 5.4, "lifetime_ps": 5.7, "percent_of_heat": 1.6}, {"branch": 2, "at": "q = (1/9, 0, 0)", "equivalent_wavevectors": 2, "frequency_cm-1": 23, "speed_km_per_s": 2.8, "lifetime_ps": 17, "percent_of_heat": 1.5}, {"branch": 2, "at": "q = (0, 1/9, 1/9)", "equivalent_wavevectors": 2, "frequency_cm-1": 24, "speed_km_per_s": 2.9, "lifetime_ps": 18, "percent_of_heat": 1.5}], "heat_capacity_weighted_anharmonic_linewidth_percent_of_frequency": 6.3, "cubic_forces_at_classical_thermal_displacements_percent_of_harmonic": 20, "four_phonon_percent_of_heat_carrying_phonons_scattering": 12, "tunnelling_percent_of_conductivity": 28}, "structure": {"cell": {"a": 4.914, "b": 5.459, "c": 5.611, "alpha": 71.86, "beta": 71.67, "gamma": 90.05}, "sites": [["Zn", "2i", 0.2469, 0.682, 0.5204], ["Ni", "1a", 0, 0, 0], ["Ni", "1e", 0.5, 0.5, 0], ["F", "2i", 0.1754, 0.4412, 0.3162], ["F", "2i", 0.1882, 0.9725, 0.2565], ["F", "2i", 0.2881, 0.786, 0.8165], ["F", "2i", 0.331, 0.3274, 0.7678]], "relaxed_in": "r²SCAN+U (U = 2.4 eV on Ni)", "starting_structure": "a calculated one from the Alexandria database"}, "ground_state": {"method": "r²SCAN+U", "program": "dft", "energy_above_hull_meV_per_atom": 93, "magnetic_order": "antiferromagnetic"}, "notes_on_the_results": {"notes": ["The direction of the lowest principal value lies 37° from the normal to a and c.", "The conductivity would be 10% higher without four-phonon scattering, and unchanged in the relaxation-time approximation.", "Our own correction for the longest sound waves, which phono3py's mesh samples poorly, gives 10% of the conductivity.", "The grains' walls are taken to scatter every phonon. The conductivity in grains includes 0.57 W/(m K) of tunnelling, which was calculated again with the walls' scattering added to the modes' widths. The values by axis within one grain include tunnelling.", "Tunnelling isn't calculated again for the mean values without four-phonon scattering and with one isotope of each element, but is held at 0.57 W/(m K).", "By the fitted force constants, the lowest optical mode at Γ is 96 cm⁻¹, with 73% of its kinetic energy on F (41% on F1 and 17% on F2) and 27% on Zn; and the lowest mode of the waves that double the cell, at q = (0, 1/2, 0), is 58 cm⁻¹, with 51% of its kinetic energy on Zn, 27% on F (13% on F1) and 22% on Ni (22% on Ni2). A mode can be low because its atoms are heavy, so these shares needn't show which atom is held most loosely.", "At 300 K its phonons are strongly damped. Heat then also shifts their frequencies, which is left out, and can change the value by a third or more.", "A separate calculation of its harmonic spectrum, by frozen waves, found no imaginary mode at its own wavevectors."]}, "run_times": {"this_property": ["Drawing of randomly displaced supercells: 2 s on 4 vCPUs (AMD EPYC).", "r²SCAN+U single point, 74 runs (spin-polarised): from 12 s (96 atoms, 2 k-points) to 2.2 min (96 atoms, 2×2×2 k-mesh) on 16 vCPUs, summing to 80 min.", "PBEsol+U single point (24 atoms, 36 k-points, spin-polarised): 29 s on 4 vCPUs (Intel Xeon).", "PBEsol+U single point (24 atoms, 144 k-points, spin-polarised): 29 s on 16 vCPUs (Intel Xeon).", "PBEsol+U relaxation (24 atoms, 36 k-points, spin-polarised, 6 steps): 11 s on 16 vCPUs (AMD EPYC).", "PBEsol+U single point with band energies, 3 runs (24 atoms, 144 k-points, spin-polarised): from 24 s (bands at 145 k-points) to 31 s (bands at 30 k-points) on 16 vCPUs, summing to 81 s.", "PBEsol+U DFPT permittivity and Born charges with their ground state (24 atoms, 36 k-points, further k-points of its own for the field's response, spin-polarised): 93 s on 16 vCPUs (Intel Xeon).", "phono3py and FourPhonon, phonon Boltzmann transport with three-phonon scattering and randomly sampled four-phonon processes, after a fit of force constants to given forces (12 atoms, 729 three-phonon q-points): 7.9 min on 16 vCPUs (AMD EPYC).", "Together these used 24 vCPU-hours."]}}